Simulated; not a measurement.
{"formula": "Cd5(PO4)3Cl", "space_group": "P6_3/m", "property": "band gap under pressure", "method": {"name": "r²SCAN, from cells of slightly less and more volume with the shape and atoms relaxed, at 0 K", "program": "dft", "known_error": "In our tests of r²SCAN on nine mostly stiff crystals without moments, the gap's dE/d ln V was on average 1.0 eV from the measured one and its dE/dP 7 meV per GPa, though a soft crystal's error per GPa can be many times that."}, "notes": ["The remaining notes are on the crystal's structure and ground state.", "The gap in r²SCAN is typically 20 to 30% too narrow, by our tests."], "structure": {"cell": {"a": 9.753, "c": 6.493}, "sites": [["Cd", "4f", "1/3", "2/3", 0.0049], ["Cd", "6h", 0.2745, 0.024, 0.25], ["P", "6h", 0.4053, 0.3783, 0.25], ["O", "6h", 0.149, 0.6441, 0.25], ["O", "6h", 0.5429, 0.1334, 0.25], ["O", "12i", 0.0765, 0.3459, 0.5597], ["Cl", "2a", 0, 0, 0.25]], "relaxed_in": "r²SCAN", "starting_structure": "a measured one from the Crystallography Open Database"}, "values": {"gap_slope_with_pressure_meV_per_GPa": 69.7, "gap_slope_with_log_volume_eV": -6.69, "least_direct_gap_slope_with_log_volume_eV": -6.69, "hydrostatic_bulk_modulus_GPa": 95.9}, "ground_state": {"method": "r²SCAN", "program": "dft", "energy_above_hull_meV_per_atom": 0, "band_gap_eV": 3.0, "magnetic_order": "none"}, "notes_on_the_results": {"notes": ["With 2% less and more volume (steps of 0.02 in ln V), and the shape and atoms relaxed, the pressure changes by +1.97 and −1.86 GPa, which is a bulk modulus of 95.9 GPa. Each 1% of volume changes a by 0.47% and c by 0.06%.", "The r²SCAN gap changes by +127 meV when squeezed and by −140 meV when stretched, so dE/d ln V is −6.69 eV and dE/dP is 69.7 meV per GPa.", "The gap stays direct, so the least direct gap has nearly the same slope."]}, "run_times": {"this_property": ["r²SCAN relaxation in a fixed cell, 7 runs (42 atoms, 96 k-points): from 11 s (2 steps) to 52 s (4 steps) on 16 vCPUs, summing to 3.0 min.", "r²SCAN single point with band energies, 3 runs (42 atoms, 36 k-points, bands at 31 k-points): 11 to 16 s each on 16 vCPUs, summing to 39 s.", "Together these used 59 vCPU-minutes."]}}